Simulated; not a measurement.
{"formula": "Cu3PO4", "space_group": "I-42m", "property": "surface energy and work function", "of": {"face": "(1 0 1)", "terminations": ["half a plane of Cu, with O at 0.80 Å beneath it as cut", "half a plane of Cu, with O at 0.80 Å beneath it as cut"]}, "method": {"name": "r²SCAN on a slab", "program": "dft", "known_error": "In our r²SCAN tests, work functions were 0.2 eV too low on average and up to 0.7 (37 faces of 16 crystals), and five elements' mean surface energies within 21% of measurement; compounds' are untested."}, "notes": ["The surface stress is rough: in our test on one face of a metal, it went from 0.8 to 1.9 N/m with the mesh and the thickness.", "The cut leaves half of one plane on each side, and a face that ends in a whole plane can have very different values.", "The cut breaks 17.9 Cu–O (2.10 Å) bonds per nm², for the two new faces together.", "The slab's two sides end in the same planes, but their atoms may lie differently, so its energy and stress are their means, and any pair of numbers has one for each.", "The slab is bare and stoichiometric. A learned potential (PET-OMat) chose its cut and starting positions, from which r²SCAN relaxed it, with its middle held. A reconstruction may have been missed, and no other thickness was tried.", "The remaining notes are on the crystal's structure and ground state.", "r²SCAN binds monovalent Cu in oxides too weakly against divalent Cu and the metal, by about 0.1 eV for each Cu atom in our test against measurement. So it makes Cu₂O unstable against CuO and Cu, though the real one is stable.", "r²SCAN puts Cu's and Ag's filled d levels too high, so such a compound's gap is typically 0.8 to 1.5 eV too narrow, and can close."], "caution": "Some of these results are doubtful; see the notes after them.", "values": {"mean_surface_energy_J_per_m2": null, "work_function_eV": null, "mean_tensile_surface_stress_averaged_over_directions_N_per_m": -1.2, "outer_atoms_move_out_from_slab_middle_A": [{"Cu": -0.82}, {"Cu": -0.84}]}, "structure": {"cell": {"a": 4.467, "c": 8.938}, "sites": [["Cu", "2a", 0, 0, 0], ["Cu", "4d", 0, 0.5, 0.25], ["P", "2b", 0, 0, 0.5], ["O", "8i", 0.3002, 0.3002, 0.1001]], "relaxed_in": "r²SCAN", "starting_structure": "a guess, made by putting other elements into a known structure and scaling its cell", "slab": {"atoms": 48, "thickness_A": 12.0, "surface_cell": {"a": 5.47, "b": 8.36, "gamma": 102.6}}}, "ground_state": {"method": "r²SCAN", "program": "dft", "energy_above_hull_meV_per_atom": 169, "magnetic_order": "none"}, "notes_on_the_results": {"notes": ["Relaxed in a learned potential, the crystal would itself distort in this face's cell. That may have lowered the surface energy by up to 0.22 J/m², so it isn't given as a value. The slab's free planes may have distorted too, so its other values are less sure.", "The crystal has next to no gap, but the slab has one of 0.27 eV, and its Fermi level is taken at the middle of that. So its levels are unreliable, and aren't given as values.", "Relaxing moves O atoms by up to 1.0 Å, so the values are of a face that has rearranged, and may no longer end as it was cut.", "The atoms of so soft a crystal can stay where the learned potential left them, with forces under the limit, so the outer atoms' moves are unsure.", "The remaining notes are on the crystal's structure and ground state.", "The crystal's relaxation moved far from the starting structure."]}, "run_times": {"this_property": ["The learned potential PET-OMat, first guess at the structure, which DFT may not use (8 atoms): 9 s on 4 vCPUs (AMD EPYC).", "The learned potential PET-OMat, screening and relaxations of candidate slabs, 3 runs (at most 112 atoms): from 2.3 min (1 face) to 12 min (12 faces) on 16 vCPUs (AMD EPYC), summing to 18 min.", "r²SCAN relaxation in a fixed cell, 4 runs (cell with vacuum): from 52 s (32 atoms, 49 k-points, 6 steps) to 4.3 min (48 atoms, 35 k-points, 15 steps) on 16 vCPUs (AMD EPYC), summing to 8.1 min.", "r²SCAN single point, 6 runs: from 31 s (8 atoms, 2,380 k-points) to 1.9 min (48 atoms, 70 k-points, cell with vacuum) on 16 vCPUs (AMD EPYC), summing to 7.0 min.", "r²SCAN single point, 2 runs (8 atoms): 40 s (2,100 k-points) and 94 s (2,210 k-points) on 4 vCPUs (AMD EPYC).", "r²SCAN single point with band energies, 2 runs (cell with vacuum): 49 s (32 atoms, 100 k-points, bands at 38 k-points) and 2.8 min (48 atoms, 70 k-points, bands at 29 k-points) on 16 vCPUs (AMD EPYC).", "Together these used 10 vCPU-hours.", "These runs were for 4 cuts of its faces together."]}}